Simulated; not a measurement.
{"formula": "Ca2CoNbO6", "space_group": "P2_1/m", "property": "relaxed structure and formation energy", "method": {"name": "r²SCAN+U (U = 2.3 eV on Co)", "program": "dft", "known_error": "On oxides and halides with a U in our tests, it missed measured formation enthalpies by 0.03 eV per atom and volumes by 1% on average. Its competing phases and elements may have used any of our builds. Put on one zero, their energies agreed within 0.13 meV per atom in nine of ten, but about one magnetic run in fifty ended in another state."}, "notes": ["A learned potential took the relaxation's first steps, and DFT finished it. No distortion of lower symmetry was looked for, except any that an order of spins or orbitals brings, so the crystal may be unstable against one.", "The hull is built from a list of measured and predicted phases of these elements, in the same method. Most of those were relaxed by a learned potential and then loosely by DFT, which in a few left the potential's cell as it was.", "The energies of the metals with a U, and of O₂, F₂ and Cl₂, each have a shift that is fitted to measured formation enthalpies.", "A label such as Ca1 counts that element's sites, in the structure's order.", "The formation energy is relative to fcc Ca, Co's fitted energy, bcc Nb and O₂'s fitted energy.", "Our list of phases has no other structure of this formula, so none was compared.", "Its gap is called direct or indirect in the zone of the magnetic cell, which is twice as large as the crystal's primitive cell and folds its bands.", "In our tests on oxides, the gap in r²SCAN with a U missed measured ones by 0.5 eV on average, and was about as often too wide as too narrow.", "r²SCAN+U can choose the wrong magnetic order, or give one to a crystal that really has none."], "caution": "Some of these results are doubtful; see the notes after them.", "structure": {"cell": {"a": 5.434, "b": 7.622, "c": 5.605, "beta": 90.24}, "sites": [["Ca", "2e", 0.014, 0.25, 0.4367], ["Ca", "2e", 0.4875, 0.25, 0.9561], ["Co", "2a", 0, 0, 0], ["Nb", "2d", 0.5, 0, 0.5], ["O", "2e", 0.5975, 0.25, 0.531], ["O", "2e", 0.9186, 0.25, 0.0206], ["O", "4f", 0.2102, 0.0456, 0.6995], ["O", "4f", 0.3023, 0.0493, 0.2119]], "relaxed_in": "r²SCAN+U (U = 2.3 eV on Co)", "before_relaxation": {"source": "a calculated one from the Open Quantum Materials Database", "space_group": "P2_1/m", "cell": {"a": 5.414, "b": 7.651, "c": 5.611, "beta": 90.75}, "sites": [["Ca", "2e", 0.0142, 0.25, 0.4319], ["Ca", "2e", 0.4831, 0.25, 0.9524], ["Co", "2a", 0, 0, 0], ["Nb", "2d", 0.5, 0, 0.5], ["O", "2e", 0.6039, 0.25, 0.534], ["O", "2e", 0.9086, 0.25, 0.0225], ["O", "4f", 0.2061, 0.0486, 0.6988], ["O", "4f", 0.302, 0.0527, 0.2076]]}}, "values": {"formation_energy_eV_per_atom": -2.774, "energy_above_hull_meV_per_atom": 39, "band_gap_eV": 1.87, "gap_is_direct": false, "least_direct_gap_eV": 1.89, "density_g_per_cm3": 4.69, "volume_Å3_per_atom": 11.61, "magnetic_order": "antiferromagnetic", "kind_of_order_is_decided_in_this_method": false, "net_moment_μB_per_formula_unit": 0.0, "dimensions_of_bonding": 3, "is_polar": false, "nearest_neighbours_Å": {"Co–O": 1.96, "Nb–O": 1.97, "Ca–O": 2.33}, "neighbours": {"Ca1": "8 O at 2.33 to 2.67 Å [1 more O at 3.21 Å]", "Ca2": "8 O at 2.33 to 2.72 Å [1 more O at 3.11 Å]", "Co": "6 O (2 at 1.96, 2 at 2.06 and 2 at 2.07 Å) [CoO₆ octahedron]", "Nb": "6 O (4 at 1.97 and 2 at 1.99 Å) [NbO₆ octahedron]", "O1": "2 Nb at 1.99 Å (147° apart) and 2 Ca at 2.33 and 2.46 Å", "O2": "2 Co at 1.96 Å (153° apart) and 2 Ca at 2.37 and 2.39 Å", "O3 and O4": "1 Nb at 1.97 Å, 1 Co at 2.06 to 2.07 Å (Nb–O–Co 150 to 152°) and 3 Ca at 2.33 to 2.72 Å"}, "shortest_distances_of_other_pairs_Å": {"Ca–Co": 3.1, "Ca–Nb": 3.19, "Ca–Ca": 3.73, "Co–Co": 3.81, "Nb–Nb": 3.81, "Co–Nb": 3.9}, "lowest_mixture_of_other_formulas": [{"formula": "Ca4Nb2O9", "space_group": "P2_1/c", "share_of_atoms": 0.375, "formation_energy_eV_per_atom": -3.332, "structure_is_from": "the Materials Project"}, {"formula": "CaCo2O4", "space_group": "Pmmn", "share_of_atoms": 0.35, "formation_energy_eV_per_atom": -1.879, "structure_is_from": "the Materials Project"}, {"formula": "Ca2Nb2O7", "space_group": "Pna2_1", "share_of_atoms": 0.275, "formation_energy_eV_per_atom": -3.294}], "energy_above_that_mixture_meV_per_atom": 39}, "notes_on_the_results": {"notes": ["Through its 8 O, Ca1 shares faces with 2 Co, edges with 4 Ca and 4 Nb, and corners with 6 Ca and 2 Co. Through its 8 O, Ca2 shares faces with 2 Nb, edges with 4 Ca and 4 Co, and corners with 6 Ca and 2 Nb. Through its 6 O, Co shares faces with 2 Ca, edges with 4 Ca, and corners with 2 Ca, 2 Co (Co–O–Co 153°) and 4 Nb. Through its 6 O, Nb shares faces with 2 Ca, edges with 4 Ca, and corners with 2 Ca, 4 Co and 2 Nb (Nb–O–Nb 147°).", "Occupations of the d shells' natural orbitals, out of 1 for each spin, with U = 2.3 eV on Co: Co, majority 1.00 × 3, 0.99, 0.98 and minority 1.00, 0.42, 0.21, 0.15 × 2.", "The electrons with a U may settle in several states, and this is the lowest that a search found in this cell."]}, "run_times": {"relaxation_and_ground_state": ["The learned potential PET-OMat, first guess at the structure, which DFT may not use (20 atoms): 9 s on 4 vCPUs (AMD EPYC).", "r²SCAN+U single point, 6 runs: from 13 s (20 atoms, 60 k-points, light settings) to 27 s (40 atoms, 12 k-points, spin-polarised, light settings) on 4 vCPUs (AMD EPYC), summing to 2.2 min.", "r²SCAN+U single point, 20 runs (spin-polarised): from 10 s (20 atoms, 60 k-points, light settings) to 52 s (40 atoms, 90 k-points) on 16 vCPUs (AMD EPYC), summing to 7.0 min.", "r²SCAN+U search for the lowest filling of the orbitals, 2 runs (spin-polarised, light settings): 41 s (40 atoms, 6 k-points) and 3.0 min (20 atoms, 12 k-points) on 4 vCPUs (AMD EPYC).", "r²SCAN+U relaxation, 4 runs: from 16 s (20 atoms, 90 k-points, 6 steps) to 51 s (40 atoms, 24 k-points, spin-polarised, 5 steps) on 16 vCPUs (AMD EPYC), summing to 2.0 min.", "r²SCAN+U single point with band energies, 3 runs (40 atoms, 90 k-points, spin-polarised): from 52 s (bands at 25 k-points) to 92 s (bands at 75 k-points) on 16 vCPUs (AMD EPYC), summing to 3.7 min.", "Together these used 3.8 vCPU-hours."]}}